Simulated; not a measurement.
{"formula": "LiAg5Br2Cl4", "space_group": "Amm2", "property": "orbital make-up of the electronic states", "method": {"name": "r²SCAN+rVV10, with Löwdin's projections of the states", "program": "our DFT code", "known_error": "In our tests on 61 crystals, our DFT code and VASP agreed within 0.05 eV on a centre and 1 point on a share nine times in ten, but another choice of orbitals often changes a share by 10 to 60% of itself, and typically moves a centre by 0.1 eV, or by 0.3 for an early metal's d and 0.7 for a metal's p."}, "notes": ["Our DFT code projects the states on free atoms' orbitals, made orthogonal by Löwdin's method, and our own script averages over energy, so counts and shares are approximate.", "A shell's centre is the mean energy of the middle 80% of its filled states, over all its element's atoms, and its marks are the means around their 10% and 90% points. Its count includes its share of the bonds, so a formally empty shell has one too.", "Energies are from the valence-band top, and states are counted down to −12 eV, or −17 for Br 4p and Cl 3p. A shell may have gaps between its marks, so its centre is a mean and needn't be a level. Weight in a distant band can pull a mark far out, and the centre too.", "The shares of the highest filled and the lowest empty state are means over any states that are degenerate with them. Those within 0.3 eV can differ, since a flatter band nearby can outweigh that state.", "These states are calculated without spin–orbit coupling, which would split Br 4p.", "The remaining notes are on the crystal's structure and ground state.", "r²SCAN+rVV10 puts Cu's and Ag's filled d levels too high, so such a compound's gap is typically 1 to 2 eV too narrow, and can close."], "caution": "Some of these results are doubtful; see the notes after them.", "structure": {"cell": {"a": 7.89, "b": 11.641, "c": 6.096}, "sites": [["Li", "2a", 0, 0, 0], ["Ag", "2b", 0.5, 0, -0.0394], ["Ag", "8f", 0.2396, 0.2056, 0.5689], ["Br", "4e", 0.5, 0.1628, 0.2815], ["Cl", "4c", 0.224, 0, 0.7492], ["Cl", "4d", 0, 0.1624, 0.2251]], "relaxed_in": "r²SCAN+rVV10", "starting_structure": "a calculated one from the Alexandria database"}, "values": {"filled_shells": {"Ag 4d": {"electrons_per_atom": 9.9, "centre_eV": -2.42, "lower_mark_eV": -4.1, "upper_mark_eV": -1.0}, "Br 4p": {"electrons_per_atom": 5.5, "centre_eV": -2.78, "lower_mark_eV": -4.6, "upper_mark_eV": -0.4}, "Cl 3p": {"electrons_per_atom": 5.6, "centre_eV": -3.29, "lower_mark_eV": -4.6, "upper_mark_eV": -1.0}}, "shares_within_0.3_eV_of_the_valence_band_top_percent": {"Ag 4d": 42, "Br 4p": 39, "Cl 3p": 17, "the rest": 2}, "shares_within_0.3_eV_of_the_conduction_band_bottom_percent": {"Cl 3p": 6, "Br 4p": 3, "Ag 4d": 2, "the rest": 89}, "shares_of_the_highest_filled_state_percent": {"Ag 4d": 43, "Br 4p": 32, "Cl 3p": 23, "the rest": 2}, "shares_of_the_lowest_empty_state_percent": {"Cl 3p": 4, "Ag 4d": 2, "Br 4p": 1, "the rest": 93}}, "ground_state": {"method": "r²SCAN+rVV10", "program": "our DFT code", "energy_above_hull_meV_per_atom": 53, "magnetic_order": "none"}, "notes_on_the_results": {"notes": ["The rest of the states lies in shells that aren't named, such as most elements' outer s, or in no orbital, as between the atoms. At the conduction-band bottom it is so large that the named shells are a poor description. Most metals' empty p shells aren't projected on, so their neighbours' counts and shares take in part of that weight."]}, "run_times": {"this_property": ["Our DFT code, r²SCAN+rVV10 single point with density of states (12 atoms, 100 k-points, 700-point k-mesh for the density of states): 23 s on 16 vCPUs (AMD EPYC)."]}}